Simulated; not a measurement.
{"formula": "Ba2Sn7", "space_group": "R-3m", "property": "optical response and colour of a metal", "method": {"name": "r²SCAN", "program": "dft", "known_error": "In our tests on 21 metals, its reflectance near 633 nm missed the measured one by 4 percentage points in the median, but by 19 to 28 in copper, TiN and AuAl₂, and in an earlier test by 38 in VN."}, "notes": ["The spectrum is that of independent particles, without local fields or spin–orbit coupling. The free electrons' damping isn't calculated, but taken as 0.1 eV. The transitions between bands are smeared by 0.1 eV, and their lifetimes, which would smooth peaks and dips, are left out.", "A reflectance is a flat surface's at normal incidence, and the colour is that of its mirror reflection in daylight. They and ε are means over polarisations. The film is free-standing and has that mean ε, and the sunlight is AM1.5G. The sphere is far smaller than the wavelength, and a value for a range is a mean over photon energy.", "The lowest plasmon is taken as the first energy at which ε₁ rises through zero with an ε₂ under 2, or under 5 if that zero is sharp. The strongest peak of energy loss can lie far higher. Over 8 eV ε₁ often grazes zero, so the plasmon can be many eV wide, and another zero could have counted. Its energy hasn't been tested against measurement.", "The remaining notes are on the crystal's structure and ground state.", "r²SCAN puts grey tin, the reference for Sn, about 0.1 eV per atom too far below white tin, the metal (against the real difference in Mehl et al., arXiv:2010.07168). So a metal's formation energy can be about 0.1 eV too high for each Sn atom, as our fit to measured intermetallics also finds, with a wide scatter. That changes its energy above the hull only where elemental Sn is a competing phase."], "structure": {"cell": {"a": 6.481, "c": 47.476}, "sites": [["Ba", "6c", 0, 0, 0.3502], ["Ba", "6c", 0, 0, 0.4463], ["Sn", "3a", 0, 0, 0], ["Sn", "6c", 0, 0, 0.1107], ["Sn", "6c", 0, 0, 0.2219], ["Sn", "9d", 0.5, 0, 0.5], ["Sn", "18h", 0.1654, 0.8346, 0.9434]], "relaxed_in": "r²SCAN", "starting_structure": "a calculated one from the Alexandria database"}, "values": {"unscreened_plasma_energy_of_free_electrons_eV": 3.51, "least_unscreened_plasma_energy_over_polarisations_eV": 3.13, "polarisation_of_plasmon_and_onset": "along c", "lowest_plasmon_eV": 11.23, "interband_onset_eV": null, "reflectance_percent": {"450 nm": 67, "550 nm": 72, "633 nm": 75, "650 nm": 76}, "permittivity_at_633_nm": {"ε1": -20, "ε2": 19}, "interband_ε2": {"0.5 eV": 156, "0.75 eV": 91, "1 eV": 62, "1.25 eV": 39, "1.5 eV": 29, "2 eV": 18, "3 eV": 10, "5 eV": 3.6}, "plasmonic_quality_−ε1/ε2_at_633_nm": 1.1, "colour_CIELAB": {"L*": 88, "a*": 0, "b*": 4, "C*": 4}, "sunlight_absorbed_by_an_opaque_piece_percent": 24, "daylight_through_a_10_nm_film_percent": 22, "width_of_hyperbolic_range_eV": 0.0, "absorption_of_a_small_sphere_in_water_um2_per_um3": {"400 to 700 nm": 14, "700 to 1350 nm": 2.7}, "mean_interband_ε2_from_800_to_2500_nm": 67}, "ground_state": {"method": "r²SCAN", "program": "dft", "energy_above_hull_meV_per_atom": 178, "magnetic_order": "none"}, "notes_on_the_results": {"notes": ["The free electrons' plasma energy is 3.51 eV (3.1 across c and 4.2 along c). The plasmon is given for light polarised along c, where the crystal conducts best. With the transitions between bands, the lowest plasmon lies at 11.23 eV, where that polarisation's ε₁ rises through zero and ε₂, with the free electrons' part, is 0.19.", "For light polarised along c, the ε₂ of the transitions between bands is already over 1 at 0.3 eV, the lowest energy that is looked at, so no onset is given. A clear window, in which it stays under 1 just above the plasmon, is looked for only where the plasmon lies under 5 eV.", "At 633 nm, depending on the polarisation, it reflects 73% across c and 81% along c, a contrast of 8 points.", "The absorption of a small sphere of it in water has no strong, clear peak between 0.5 and 5 eV, but rises to 115 μm² per μm³ by 5 eV. The sphere's plasmon needs ε₁ near −3.5 and a small ε₂."]}, "run_times": {"this_property": ["r²SCAN single point with independent-particle optics (18 atoms, 121 k-points, 293 bands, k·p interpolation between the k-points): 79 s on 16 vCPUs (Intel Xeon)."]}}